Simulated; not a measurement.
{"fragment": "I", "formula": "I", "covered_by": "CO*, 10 in the cell, or 8.6 a nm²", "face": "NiSi(111)", "about": "Part of a network of reactions for the thermal atomic layer deposition of NiSi on itself. The slab was cut from the crystal at rev-vdW-DF2's lattice (a = 5.156, b = 3.364, c = 5.600 Å), and is 8.2 Å thick, with its lowest 57% of atoms held and Ni and Si outermost. In rev-vdW-DF2 it had the lowest surface energy, by only 1 to 3%, of 39 endings of 9 low-index faces that aren't polar, each in its smallest cell, at chemical potentials midway between those of the film's equilibria with its two neighbouring solids. In rev-vdW-DF2's tests of this slab with Cl, CO and an adatom, a finer k-mesh than the energies' moved an energy of adsorption by up to 0.01 eV (0.8%), a wider cell (where the site was the same) by 0.009 eV (0.7%), and more held layers by 0.03 eV (2.3%), where the percentages are of those energies' mean size.", "method": "Plane-wave PAW DFT in our DFT code. rev-vdW-DF2 made the structures and vibrations, from starts that learned potentials proposed, and r²SCAN+rVV10, optB88-vdW and RPBE are single points on those structures. optB88-vdW is close kin to rev-vdW-DF2, so their agreement shows little. RPBE has no dispersion, so it binds large fragments too weakly, to the slab and to each other. A star marks what is adsorbed. Energies are electronic, with no zero-point energy unless they say so. PET-MAD ran with D3 dispersion. The slab is Ni42Si48, with its lowest 51 atoms held, in a cell of 1.16 nm² by 25 Å, with a dipole correction. Its k-mesh is 2×2 shifted for structures and 3×3 shifted for energies, which are extrapolated from a Gaussian smearing of 0.2 eV. Each energy had a search for lower electronic states. rev-vdW-DF2's also tested for a magnet, and the other methods have spin only where it found one. In a bond or a structure the slab's atoms are marked (s) and the layer's (l), and z is from the slab's highest atom under the layer alone. Atoms count as bonded within 1.22 times the sum of their covalent radii plus 0.1 Å, and hollows of different stacking aren't told apart. Wavenumbers are with the slab held still, so by the reduced mass the stretch of a bond to one of its atoms is too low, by up to about half where that atom is much the lighter. The layer is held still too, so the stretch of a heavy atom's bond to one of its light atoms can be several times too low. The layer's copies are spectators, and whatever the equation names is added to them. Every structure has that same count, which stay whole on the slab but are arranged anew, and its energy is taken against the layer alone, as its own search arranged it, which needn't be the lowest way. What is added can squeeze the spectators into the rest of a small cell, which can cost more than on a wide face at this coverage. Only a metal atom that is added, bare or in a complex, may bond to spectators, and not if one of its ligands is their like. Any other bond to one counts as another species, and so as another step. Whether such a layer would form, or last at a process's temperature, isn't tested here.", "the_layer_alone_in_rev-vdW-DF2": {"copies_by_their_bonds": {"C to 1 Ni": 6, "C to 2 Si": 2, "C to 1 Ni and 3 Si; O to 1 Si": 2}, "it_rebuilds_the_face": "It moves atoms of the slab by up to about 0.8 Å."}, "known_errors": ["Against 9 binding energies of H, O and small molecules on Ru, Rh and Ir, derived from measurements, the mean absolute error was 0.33 eV (29% of the mean size) in rev-vdW-DF2, 0.49 (43%) in r²SCAN+rVV10, 0.33 (29%) in optB88-vdW and 0.29 (25%) in RPBE. In rev-vdW-DF2, all of them were too strong. RPBE's error is mostly that of NH₃ and two alkanes, which it binds too weakly or not at all. In rev-vdW-DF2, 7 differences between them of over 0.2 eV (0.61 on average) were 25% off, and 100% had the right sign. So rev-vdW-DF2 missed our pass mark (0.2 eV and 25%, with differences under 50% off and 85% right in sign). Trends between faces are barely tested. No measured case had a halogen, a precursor or a large ligand, or was on Mo or a compound.", "That check is of clean faces. Among spectators only two values were checked, water's binding among O on Ru and CO's barrier to burning among O on Rh (with 0.44 of a layer, against the measured 0.5), and the mean absolute error was 0.18 eV (20% of the mean size) in rev-vdW-DF2, 0.33 (37%) in r²SCAN+rVV10, 0.18 (21%) in optB88-vdW and 0.27 (30%) in RPBE. These are too few for a pass.", "A lower arrangement may exist. A fragment that is no step's reactant has seldom had such a start.", "Of 161 random states and tops on covered faces, a search twice as long from another seed found one lower by over 0.1 eV for 29 (18%), by 1.12 eV at most, and only a higher one for 25. It found one for 1 of the 2 that had none.", "In 14 random cases with no spin in the narrower cells, VASP's r²SCAN+rVV10 gave the saddles' heights over their two ends within 0.008 eV of this program's on average (1.0% of their mean size), and 0.04 eV at worst."], "search": "The learned potential PET-MAD relaxed 118 starts, and then 64 changes to the lowest. Some were set aside, as two spectators came within bonding distance (4 starts); it bonded to a spectator (2 starts); a spectator rose out of contact with the slab (1 start). Another learned potential relaxed the lowest again. DFT relaxed 3 of the proposed structures.", "reaction": "I(g) → I*", "its_energy_eV": {"covered": {"rev-vdW-DF2": -2.28, "r²SCAN+rVV10": -2.25, "optB88-vdW": -2.29, "RPBE": -1.55, "range": "0.74 eV, 35% of their mean size (0.04 eV without RPBE)", "signs": "agree"}, "clean": {"rev-vdW-DF2": -2.8, "r²SCAN+rVV10": -2.91, "optB88-vdW": -2.8, "RPBE": -2.33}}, "rise_from_the_clean_face_eV": {"rev-vdW-DF2": 0.51, "r²SCAN+rVV10": 0.66, "optB88-vdW": 0.51, "RPBE": 0.78, "range": "0.27 eV, 44% of their mean size (0.15 eV without RPBE)", "signs": "agree"}, "in_rev-vdW-DF2": {"bonded": "I to 1 Si", "bonded_on_the_clean_face": "I to 1 Si", "bonds_to_the_slab_Å": {"I1–Si(s)": [2.52]}, "bader_charge_e": -0.36, "work_function_eV": {"the_layer_alone": 5.61, "with_it": 5.63}, "to_the_nearest_spectators_Å": ["I1–C(l) 3.48", "I1–C(l) 3.55", "I1–C(l) 3.57"], "structure_Å": "I1 0.00 0.00 2.26; Si(s) 0.78 -0.67 -0.04; C(l) 3.26 0.55 1.17; C(l) -1.49 -2.89 0.85; C(l) 1.90 -2.94 1.58"}, "notes_on_the_results": {"doubts": ["I*, with the layer, moves an atom of the slab by about 0.8 Å, so it doesn't simply lie on the face as that was cut."]}, "run_times": ["a search for a fragment's layers with the learned potential PET-MAD (132 atoms): 4,384 s on 16 vCPUs (AMD EPYC).", "anneals by molecular dynamics, and relaxations with a learned potential, and not DFT (110 atoms): 133 s on one shared H100.", "relaxations with a learned potential, and not DFT, 2 runs (110 to 111 atoms): 2 to 3 s each on one shared H100.", "rev-vdW-DF2 relaxation of a slab in our DFT code, 8 runs (110 to 111 atoms): 96 to 243 s each on 16 vCPUs (AMD EPYC, Intel Xeon).", "rev-vdW-DF2 single point on a slab in our DFT code, with a search for lower electronic states, 3 runs (110 to 111 atoms): 34 to 487 s each on 16 vCPUs (AMD EPYC, Intel Xeon).", "a search for a fragment's poses with the learned potential PET-MAD (91 atoms): 94 s on 16 vCPUs (AMD EPYC).", "a search for a fragment's poses among spectators with the learned potential PET-MAD (111 atoms): 594 s on 16 vCPUs (Intel Xeon).", "r²SCAN+rVV10 single point on a slab in our DFT code, with a search for lower electronic states, 2 runs (110 to 111 atoms): 182 to 716 s each on 16 vCPUs (AMD EPYC, Intel Xeon).", "optB88-vdW single point on a slab in our DFT code, with a search for lower electronic states, 2 runs (110 to 111 atoms): 51 to 83 s each on 16 vCPUs (AMD EPYC).", "RPBE single point on a slab in our DFT code, with a search for lower electronic states, 2 runs (110 to 111 atoms): 45 to 56 s each on 16 vCPUs (AMD EPYC).", "rev-vdW-DF2 force constants of an adsorbate by finite differences in our DFT code (111 atoms): 142 s on 16 vCPUs (AMD EPYC)."]}